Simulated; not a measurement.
{"formula": "CsHg3Cl7", "space_group": "C2/m", "property": "refractive index and optical absorption", "method": {"name": "r²SCAN+rVV10 by independent particles, moved to HSE06's gap, without excitons, local fields, phonons or spin–orbit coupling", "program": "dft", "known_error": "In our tests on 54 crystals with direct gaps over 1.2 eV, it missed the refractive index measured below the gap by 3% on average, while Abbe numbers were about a quarter too high, and absorption near the edge was often only half the measured."}, "notes": ["If p, d or f levels of Hg form a band edge, spin–orbit coupling mixes them, which can brighten a weak or forbidden transition, though not one that parity forbids, and can shrink the spread between polarisations.", "The onsets share the error of HSE06's gap. In our tests on 150 semiconductors to which it gave 1 to 4 eV, HSE06 missed the measured gap by 0.3 eV on average, and was up to about 1 eV too narrow in ionic ones.", "The remaining notes are on the crystal's structure and ground state.", "The gap of a halide in r²SCAN+rVV10 is typically 25 to 35% too narrow, by our tests."], "caution": "The crystal's structure or ground state is in some doubt; see the notes after the results.", "values": {"refractive_index_at_long_wavelengths": 1.93, "electronic_permittivity": 3.72, "refractive_index_at_589_nm": 1.98, "refractive_index_at_589_nm_by_polarisation": {"at 40° from a": 1.83, "along b": 1.96, "at 36° from c": 2.15}, "birefringence_at_long_wavelengths": 0.285, "birefringence_at_589_nm": 0.317, "abbe_number": 23, "onset_of_direct_absorption_at_1_per_μm_eV": 3.65, "onset_above_band_gap_eV": 0.19, "onset_of_direct_absorption_at_10_per_μm_eV": 4.2, "direct_absorption_at_589_nm_per_μm": 0, "efficiency_of_an_ideal_solar_cell_0.5_μm_thick_by_direct_absorption_percent": 0.7}, "structure": {"cell": {"a": 8.708, "b": 10.61, "c": 6.606, "beta": 93.34}, "sites": [["Cs", "2a", 0, 0, 0], ["Hg", "2b", 0, 0.5, 0], ["Hg", "4h", 0, 0.2649, 0.5], ["Cl", "2c", 0, 0, 0.5], ["Cl", "4i", 0.3507, 0, 0.2828], ["Cl", "8j", 0.1686, 0.2881, 0.231]], "relaxed_in": "r²SCAN+rVV10", "starting_structure": "a calculated one from the Alexandria database"}, "ground_state": {"method": "r²SCAN+rVV10", "program": "dft", "energy_above_hull_meV_per_atom": 22, "magnetic_order": "none"}, "notes_on_the_results": {"notes": ["Every transition is moved up by 0.82 eV, which makes the least direct gap 3.56 eV, as in HSE06. The band gap in HSE06 is 3.47 eV, and without phonons nothing is absorbed between the two.", "The transition across r²SCAN+rVV10's least direct gap, at Γ, is weak: its Kane energy 2|p|²/m is 0.13 eV, as a mean over polarisations. The first transition at that point whose mean Kane energy is 1 eV or more lies 0.52 eV higher.", "Some polarisation reaches 1 per μm at 3.62 eV, and at 3.86 eV all of them do, a spread of 0.24 eV. The first polarisation lies at 32° from a and the last at 31° from c, 85° apart.", "Up to 11 eV, the mean ε₂, smoothed by 0.1 eV, has peaks of 1.5 at 4.4 eV, 2.2 at 5.0 eV, 3.6 at 6.7 eV and 5.3 at 7.9 eV.", "The remaining notes are on the crystal's structure and ground state.", "The crystal's strongest bonds, judged by their lengths, formed layers before its relaxation, and now form a three-dimensional network."]}, "run_times": {"this_property": ["HSE06 single point with band energies (11 atoms, 36 k-points, bands at 5 k-points): 14 s on 16 vCPUs (AMD EPYC).", "r²SCAN+rVV10 single point with independent-particle optics (11 atoms, 64 k-points, 114 bands, k·p interpolation between the k-points): 48 s on 4 vCPUs (Intel Xeon).", "r²SCAN+rVV10 single point with independent-particle optics (11 atoms, 64 k-points, 1 k-point for the optics, 24 empty bands): 31 s on 4 vCPUs (Intel Xeon).", "Together these used 9.0 vCPU-minutes."]}}